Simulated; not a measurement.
{"formula": "YPS", "space_group": "Pnma", "property": "point defect", "of": {"defect": "F on S's site", "site": ["S", "4c", 0.0089, 0.25, 0.3162]}, "method": {"name": "HSE06 supercell at one k-point, with the atoms held where r²SCAN left them after a search in PBEsol, and corrected for its size", "program": "VASP 6.6.1, with our DFT code for the band gap and the permittivities, and pydefect 0.10.1 for the correction"}, "notes": ["Only the nearest neighbours are listed, so longer bonds may be left out.", "A shallow level's depth isn't the hybrid's own, since the model takes its mass and permittivity from the study in r²SCAN."], "caution": "Some of these results are doubtful; see the notes after them.", "values": {"host_band_gap_eV": 0.9, "stable_charges": [1, 0], "transition_levels": [{"charges": "+1/0", "above_valence_band_eV": 0.89, "below_conduction_band_eV": 0.01, "kind": "shallow donor"}]}, "structure": {"cell": {"a": 5.378, "b": 5.335, "c": 16.744}, "sites": [["Y", "4c", 0.0124, 0.25, 0.147], ["Y", "4c", 0.4855, 0.25, 0.8619], ["P", "8d", 0.2043, 0.5386, 0.9972], ["S", "4c", 0.0089, 0.25, 0.3162], ["S", "4c", 0.4867, 0.25, 0.6888]], "relaxed_in": "r²SCAN", "starting_structure": "a calculated one from the Materials Project"}, "ground_state": {"method": "r²SCAN", "program": "our DFT code", "energy_above_hull_meV_per_atom": 0, "magnetic_order": "none"}, "notes_on_the_results": {"notes": ["Charges from +1 to −1 were calculated, in a supercell of 96 atoms whose images lie 10.8 Å apart. There, at one mean-value k-point, away from Γ, VASP relaxed eleven defect structures with PBEsol, and then, with r²SCAN, the best at each charge that the defect held. A relaxation stops, often at its first step in the second functional, once it is predicted to gain under 4 meV more in the first or 8 meV in the second, and that gain is counted. One that runs out of steps may have up to 50 meV left. The size correction (after Kumagai and Oba) uses a static permittivity of 15.5 to 19.5 by axis, from our DFT code's perturbation theory with r²SCAN. That functional gives this crystal a direct gap of only 0.55 eV, so the permittivity is a rough one, from a coarse k-mesh that avoids the points of high symmetry. Of two sites it is on the one that is lowest at a charge of +1, by 0.03 eV in PBEsol. Its other charges were started only there, and on another site its levels may differ.", "VASP then ran HSE06 on two of the defect's structures and on the perfect cell, with the atoms held. Those are the states that were stable in r²SCAN or might become so, and the hybrid hasn't tested any other charge. The valence-band top is the perfect cell's highest level, moved by r²SCAN's step from its k-point to the true top, and the gap of 0.9 eV is HSE06's by our DFT code.", "As the Fermi level rises through the gap, the defect's charge goes from +1 to 0. (+1/0) is shallow: no deeper state of its electron was found, and a hydrogen-like model with a calculated band mass of 0.34 free-electron masses binds it by roughly 0.015 eV. No negative state was found to be stable in the gap.", "Counting from the valence-band top, the study from r²SCAN's energies, in the same gap, has (+1/0) shallow, about 0.015 eV from the conduction-band bottom by a hydrogen-like model.", "At a charge of +1, it has 2 Y at 2.34 to 2.41 Å, where S had 5 Y at 2.74 to 2.83 Å (of which 3 Y are now 3.09 to 3.17 Å away), and lies 0.4 Å off the site.", "At a charge of −1 the extra electrons spread widely from each of the search's usual starting structures that settled in PBEsol, whose conduction band lies too low. So four distorted starting structures were relaxed again at a k-point where that band lies 0.31 eV higher. The lowest structure that kept those electrons localised wasn't the best at that charge back at the usual k-point. A DX centre isn't ruled out.", "The remaining notes are on the crystal's structure and ground state.", "At its size, the gap in r²SCAN is typically 20 to 40% too narrow, by our tests, and can be under half the real one."], "on_the_method": {"known_error": "Twenty donors' levels were 0.13 eV from measured ones on average, but the eight deeper than 0.1 eV were 0.3 off and the worst 1.2."}}, "run_times": {"this_property": ["Our DFT code, r²SCAN single point (24 atoms, 18 k-points): 8 s on 4 vCPUs (AMD EPYC 9R45).", "Our DFT code, HSE06 single point with band energies (24 atoms, 36 k-points, bands at 3 k-points): 4.9 min on 32 vCPUs (Intel Xeon).", "Our DFT code, r²SCAN single point with band energies (24 atoms, 36 k-points, bands at 4 k-points): 21 s on 4 vCPUs (Intel Xeon).", "Our DFT code, r²SCAN DFPT permittivity and Born charges with their ground state (24 atoms, 18 k-points): 3.3 min on 16 vCPUs (Intel Xeon).", "Our DFT code, r²SCAN DFPT Γ-point phonons with their ground state (24 atoms, 18 k-points): 28 min on 16 vCPUs (Intel Xeon).", "pydefect, finite-size charge corrections, 20 runs: 2 to 4 s each on 4 vCPUs (AMD EPYC), summing to 55 s.", "Its runs, timed or not, include those on the perfect crystal, and the semilocal search for the defect's structures."]}}